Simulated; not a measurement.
{"material": "amorphous SiO₂/largely crystalline HfO₂ with an oxide layer of 50% Li and 50% Lu", "family": "dipole layers between amorphous silica and largely crystalline hafnia", "design": {"dopant": "Li", "codopant": "Lu", "share": 50}, "added_cations_1e14_per_cm2": {"Li": 3.63, "Lu": 3.63}, "method": "Learned potentials made this structure. NEP89 quenched the two films, and PET-MAD relaxed them, and then, with every mass set to 25 u, melted the middle of the stack at 5000 K, held it at 3200 K for 4.5 ps, cooled it to 1400 K in 9 ps and then to 100 K, and relaxed it. r²SCAN at 500 eV (PAW, Γ point, dipole correction) then relaxed it for up to 12 steps, towards 0.12 eV/Å. Atoms tagged 0 stayed where the potentials put them, and those tagged 2 moved as one body. The undoped stacks' and crystalline oxides' values were calculated beforehand in the DFT code, with the same PAW files. A threshold shift is the vacuum step of a blank, which is the same stack with a layer of HfO₂, less this stack's.", "check_against_measurements": "This method missed its check: for six elements, differences between mean shifts were 0.32 V off, where 0.25 was allowed and predicting no change gives 0.44. That supports a large change's direction, and not its size. The other quantities are unchecked. No measured shift was compared for Li. No measured shift was compared for Lu.", "limits": "There is no silicon channel, gate metal or fixed charge, and the layer was put at the interface by hand. The potentials have no explicit long-range electrostatics. PET-MAD's energies favour large dipoles more than r²SCAN's do, so it probably exaggerates differences between layers. The slab's free faces can set its gap. The melt's height is fixed by an assumed volume for each oxide, which the added thickness mostly repeats.", "note": "This is one small glass. Its step scatters from glass to glass by 0.6 to 1.2 V, depending on the layer, so only the mean of many is a prediction. A state's shares are as the DFT code divides it among the atoms, and another division would give other shares.", "zero_of_the_shifts": "The blank only adds HfO₂ to HfO₂, which should shift nothing, yet its vacuum step lies 0.26 ± 0.05 V from that of the stack with no layer, for an unknown cause. So the zero of these shifts is unsure by about that much, and those from the blank were mostly more negative than the measured ones.", "threshold_shift_of_all_cells_V": {"mean": -0.632, "standard_error": 0.084, "cells": 128, "mean_from_the_stack_with_no_layer": -0.367}, "r2SCAN": {"vacuum_step_hafnia_less_silica_eV": -0.764, "slab_gap_eV": 4.243, "highest_filled_state_shares": {"O": 0.88, "Si": 0.0, "Hf": 0.03, "Lu": 0.09, "Li": 0.0}, "lowest_empty_state_shares": {"O": 0.39, "Si": 0.0, "Hf": 0.61, "Lu": 0.0, "Li": 0.0}, "threshold_shift_V": -0.651, "largest_force_left_eV_per_angstrom": 0.076, "dopants": {"Li": {"effective_coordination_number": 3.21, "oxygen_bond_angstrom": 2.011, "share_of_its_oxygens_on_Si": 0.64, "share_of_its_oxygens_on_Hf": 0.57}, "Lu": {"effective_coordination_number": 5.2, "oxygen_bond_angstrom": 2.189, "share_of_its_oxygens_on_Si": 0.5, "share_of_its_oxygens_on_Hf": 0.56}}, "Si_O_Si_bridges": 40, "oxygens_on_one_Si": 16, "O_O_bonds": 0}, "structure_from_the_learned_potentials": {"cell_angstrom": [10.5, 10.5, 28.0], "elements": "O O O O O Si Si O Si Si Si O Si Si O O O Si O Si Si O O Si Si Si O O O O O Si O O O O O O O O Si O O O Si O O O O O O O O Si O O O Si Si O Si Si Si O Si O Si O O O O O Hf O O O Hf O Hf O O O O O O O Hf O O O Hf Hf O O O O Hf O O O O O O Hf Hf O Hf O Hf O O Hf O O Hf Hf O O Hf O Hf O Hf O Hf O Hf O O Hf O Hf O O Hf O O O O O O O Hf Hf Lu O O O Li O Li O Li Li O Lu Lu Lu O O", "tags": "1010110000001111001011010011000100110011101000010101110010110100101101102112222212121122122122212121111111122221112221122112111222121212212112111111111111111111", "positions_angstrom": [[10.269, 7.251, 11.212], [6.463, 9.793, 5.194], [8.338, 5.636, 12.169], [7.145, 3.904, 5.575], [5.784, 6.231, 12.602], [9.465, 0.272, 8.908], [5.062, 9.721, 6.032], [4.737, 3.018, 6.118], [2.286, 0.317, 6.112], [1.471, 7.931, 7.381], [6.609, 5.971, 8.468], [3.157, 4.156, 7.848], [10.421, 4.032, 13.758], [9.733, 5.752, 11.319], [1.291, 7.875, 8.981], [1.295, 3.18, 13.867], [5.326, 6.929, 8.093], [5.747, 4.28, 6.31], [6.586, 3.05, 10.932], [3.699, 2.698, 7.308], [0.268, 8.34, 10.13], [4.549, 1.465, 11.178], [3.79, 0.089, 5.476], [5.472, 2.578, 11.999], [8.681, 3.822, 6.143], [6.807, 9.943, 8.462], [9.607, 9.178, 9.305], [8.066, 10.497, 11.582], [4.597, 8.189, 5.923], [6.177, 4.528, 7.861], [0.676, 4.201, 8.487], [3.617, 1.703, 9.898], [8.748, 3.639, 7.763], [8.982, 10.395, 5.255], [0.194, 4.794, 12.249], [6.709, 5.883, 10.054], [1.889, 9.407, 6.824], [8.011, 6.479, 7.747], [9.167, 2.955, 10.15], [7.837, 0.702, 8.902], [2.169, 4.316, 9.166], [4.516, 2.015, 8.527], [3.367, 0.941, 14.202], [9.978, 0.842, 7.471], [9.97, 1.032, 5.856], [5.452, 10.163, 7.572], [8.366, 7.775, 5.432], [1.216, 1.004, 12.324], [2.732, 6.909, 7.129], [5.672, 9.506, 12.404], [0.962, 0.732, 5.248], [2.596, 0.45, 9.94], [7.494, 7.908, 11.594], [6.924, 9.418, 11.381], [9.45, 2.54, 5.496], [2.49, 1.681, 6.986], [2.712, 5.633, 13.878], [7.912, 9.303, 5.773], [0.557, 8.808, 16.412], [6.338, 9.313, 9.838], [9.066, 6.73, 6.487], [6.982, 6.375, 11.568], [4.341, 6.862, 6.783], [4.889, 5.607, 5.878], [1.239, 0.357, 10.862], [9.337, 5.275, 5.805], [9.68, 3.978, 9.065], [4.164, 6.192, 19.123], [0.046, 7.358, 6.817], [2.303, 5.402, 10.309], [9.449, 5.419, 9.779], [7.828, 9.237, 7.407], [9.667, 9.575, 21.266], [0.929, 7.207, 15.996], [4.605, 1.279, 16.976], [0.28, 0.825, 20.986], [6.999, 7.825, 22.357], [5.847, 2.575, 22.796], [4.408, 2.573, 21.276], [3.039, 9.567, 22.738], [7.528, 0.527, 15.677], [0.595, 6.076, 22.802], [6.618, 7.919, 17.451], [5.848, 6.078, 22.796], [9.141, 3.02, 13.564], [9.676, 2.637, 19.186], [6.999, 4.326, 22.362], [3.038, 6.07, 22.75], [3.976, 9.478, 19.127], [0.281, 4.323, 20.989], [9.664, 2.575, 21.268], [2.642, 7.891, 18.709], [3.002, 0.824, 20.791], [5.528, 4.323, 20.98], [3.039, 2.566, 22.755], [3.53, 7.604, 16.976], [9.666, 6.075, 21.265], [9.263, 3.797, 16.906], [0.596, 2.572, 22.806], [1.356, 3.912, 17.403], [4.106, 2.752, 19.104], [4.052, 4.603, 17.075], [3.606, 8.36, 13.673], [7.515, 9.04, 16.084], [0.107, 5.514, 17.031], [1.274, 9.683, 15.242], [1.466, 1.05, 14.311], [5.529, 7.821, 20.97], [4.41, 6.071, 21.275], [3.005, 7.811, 20.79], [8.286, 2.579, 22.734], [2.9, 7.174, 14.997], [4.457, 3.664, 12.592], [1.586, 6.126, 18.494], [1.747, 7.82, 22.375], [1.746, 4.32, 22.382], [8.255, 4.325, 20.777], [1.206, 8.976, 17.911], [5.307, 6.511, 17.259], [8.255, 0.829, 20.777], [6.996, 0.826, 22.359], [9.443, 5.769, 18.6], [3.535, 0.833, 18.579], [8.286, 9.576, 22.726], [2.907, 4.58, 18.666], [1.754, 1.141, 18.007], [5.652, 7.981, 13.807], [3.003, 4.313, 20.798], [0.596, 9.573, 22.803], [4.412, 9.572, 21.268], [10.415, 1.601, 15.725], [1.748, 0.821, 22.377], [7.156, 2.474, 18.14], [0.283, 7.826, 20.981], [8.192, 4.1, 18.667], [5.848, 9.575, 22.789], [8.287, 6.079, 22.729], [1.088, 9.288, 11.131], [8.257, 7.823, 20.774], [9.473, 8.925, 16.522], [6.547, 4.978, 17.833], [5.526, 0.825, 20.974], [0.247, 2.267, 17.558], [5.506, 3.124, 17.328], [2.52, 4.4, 12.242], [7.57, 7.769, 14.559], [10.096, 5.159, 14.869], [6.37, 1.807, 13.111], [8.753, 6.424, 14.142], [6.167, 3.038, 15.496], [3.817, 10.026, 12.714], [4.947, 6.524, 15.216], [7.122, 2.842, 9.152], [4.883, 5.003, 13.913], [5.614, 9.36, 15.262], [5.393, 0.938, 14.923], [8.264, 2.045, 11.82], [8.239, 2.434, 15.47], [2.588, 2.97, 10.106], [10.495, 0.914, 9.986]]}, "structure_after_r2SCAN": {"cell_angstrom": [10.5, 10.5, 28.0], "elements": "O O O O O Si Si O Si Si Si O Si Si O O O Si O Si Si O O Si Si Si O O O O O Si O O O O O O O O Si O O O Si O O O O O O O O Si O O O Si Si O Si Si Si O Si O Si O O O O O Hf O O O Hf O Hf O O O O O O O Hf O O O Hf Hf O O O O Hf O O O O O O Hf Hf O Hf O Hf O O Hf O O Hf Hf O O Hf O Hf O Hf O Hf O Hf O O Hf O Hf O O Hf O O O O O O O Hf Hf Lu O O O Li O Li O Li Li O Lu Lu Lu O O", "tags": "1010110000001111001011010011000100110011101000010101110010110100101101102112222212121122122122212121111111122221112221122112111222121212212112111111111111111111", "positions_angstrom": [[10.29, 7.336, 11.175], [6.463, 9.793, 5.194], [8.373, 5.752, 12.124], [7.145, 3.904, 5.575], [5.851, 6.448, 12.617], [9.458, 0.338, 8.925], [5.062, 9.721, 6.032], [4.737, 3.018, 6.118], [2.286, 0.317, 6.112], [1.471, 7.931, 7.381], [6.609, 5.971, 8.468], [3.157, 4.156, 7.848], [10.506, 4.315, 13.74], [9.752, 5.841, 11.255], [1.302, 7.978, 8.982], [1.402, 3.481, 13.83], [5.326, 6.929, 8.093], [5.747, 4.28, 6.31], [6.652, 3.152, 10.875], [3.699, 2.698, 7.308], [0.281, 8.45, 10.129], [4.581, 1.599, 11.196], [3.79, 0.089, 5.476], [5.518, 2.747, 11.943], [8.681, 3.822, 6.143], [6.807, 9.943, 8.462], [9.588, 9.25, 9.325], [8.161, 10.665, 11.51], [4.597, 8.189, 5.923], [6.177, 4.528, 7.861], [0.676, 4.201, 8.487], [3.631, 1.773, 9.92], [8.748, 3.639, 7.763], [8.982, 10.395, 5.255], [0.256, 4.935, 12.171], [6.726, 6.006, 10.058], [1.889, 9.407, 6.824], [8.011, 6.479, 7.747], [9.19, 3.007, 10.168], [7.822, 0.742, 8.849], [2.172, 4.352, 9.15], [4.516, 2.015, 8.527], [3.457, 1.254, 14.167], [9.978, 0.842, 7.471], [9.97, 1.032, 5.856], [5.452, 10.163, 7.572], [8.366, 7.775, 5.432], [1.199, 1.192, 12.313], [2.732, 6.909, 7.129], [5.786, 9.726, 12.372], [0.962, 0.732, 5.248], [2.636, 0.507, 10.013], [7.584, 8.056, 11.612], [7.024, 9.568, 11.358], [9.45, 2.54, 5.496], [2.49, 1.681, 6.986], [2.908, 5.878, 13.841], [7.912, 9.303, 5.773], [0.706, 9.183, 16.355], [6.371, 9.36, 9.857], [9.066, 6.73, 6.487], [7.028, 6.528, 11.56], [4.341, 6.862, 6.783], [4.889, 5.607, 5.878], [1.241, 0.472, 10.883], [9.337, 5.275, 5.805], [9.683, 4.01, 9.06], [4.34, 6.683, 19.088], [0.046, 7.358, 6.817], [2.339, 5.504, 10.216], [9.46, 5.475, 9.726], [7.828, 9.237, 7.407], [9.842, 10.091, 21.227], [1.129, 7.6, 15.928], [4.773, 1.737, 16.958], [0.455, 1.341, 20.947], [7.174, 8.34, 22.318], [6.022, 3.091, 22.757], [4.583, 3.089, 21.237], [3.214, 10.082, 22.7], [7.664, 0.879, 15.617], [0.77, 6.591, 22.763], [6.798, 8.351, 17.454], [6.023, 6.594, 22.757], [9.224, 3.302, 13.624], [9.827, 3.131, 19.153], [7.174, 4.841, 22.323], [3.213, 6.586, 22.711], [4.145, 9.979, 19.085], [0.456, 4.839, 20.95], [9.839, 3.091, 21.23], [2.836, 8.377, 18.654], [3.177, 1.339, 20.752], [5.703, 4.839, 20.941], [3.214, 3.081, 22.716], [3.719, 8.04, 16.931], [9.841, 6.591, 21.226], [9.492, 4.33, 16.877], [0.77, 3.088, 22.767], [1.555, 4.39, 17.386], [4.324, 3.253, 19.07], [4.208, 5.064, 17.028], [3.743, 8.625, 13.666], [7.675, 9.4, 16.03], [0.291, 5.98, 17.017], [1.308, 10.092, 15.169], [1.558, 1.395, 14.275], [5.704, 8.337, 20.932], [4.585, 6.587, 21.236], [3.18, 8.327, 20.751], [8.461, 3.095, 22.695], [3.095, 7.418, 14.969], [4.539, 3.88, 12.494], [1.77, 6.61, 18.462], [1.922, 8.336, 22.336], [1.921, 4.836, 22.343], [8.43, 4.841, 20.738], [1.397, 9.424, 17.819], [5.483, 6.96, 17.247], [8.43, 1.345, 20.738], [7.171, 1.342, 22.32], [9.619, 6.248, 18.594], [3.708, 1.336, 18.578], [8.461, 10.092, 22.688], [3.09, 5.065, 18.636], [1.92, 1.634, 18.042], [5.82, 8.243, 13.791], [3.178, 4.829, 20.759], [0.771, 10.089, 22.764], [4.587, 10.087, 21.229], [10.557, 2.019, 15.769], [1.923, 1.337, 22.338], [7.465, 2.962, 17.775], [0.458, 8.342, 20.942], [8.387, 4.604, 18.613], [6.023, 10.091, 22.75], [8.462, 6.595, 22.69], [1.043, 9.409, 11.165], [8.432, 8.339, 20.735], [9.619, 9.187, 16.522], [6.672, 5.409, 17.887], [5.701, 1.341, 20.935], [0.43, 2.755, 17.541], [5.661, 3.59, 17.224], [2.613, 4.66, 12.213], [7.74, 8.091, 14.528], [10.283, 5.539, 14.764], [6.405, 2.008, 13.085], [9.027, 6.866, 14.036], [6.246, 3.467, 15.375], [3.952, 10.289, 12.677], [5.131, 6.836, 15.216], [7.224, 2.758, 9.146], [5.031, 5.186, 13.922], [5.763, 9.672, 15.208], [5.486, 1.253, 14.932], [8.309, 2.216, 11.917], [8.332, 2.819, 15.613], [2.6, 3.037, 10.109], [10.549, 0.996, 9.925]]}, "run_times": ["melt and quench of 2 cells with the learned potential PET-MAD, 64 runs (160 atoms): 1,886 to 5,383 s each on 4 vCPUs (AMD EPYC, Intel Xeon).", "r²SCAN relaxation, 128 runs (160 atoms): 102 to 1,441 s each on 16 vCPUs (AMD EPYC, Intel Xeon).", "HSE06 single point, 4 runs (160 atoms): 375 to 519 s each on 16 vCPUs (AMD EPYC)."]}